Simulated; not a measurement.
{"formula": "MgSiP2", "space_group": "I-42d", "property": "the gap and the moments in a hybrid functional", "method": {"name": "a hybrid functional, starting from the crystal as relaxed in r²SCAN", "program": "dft", "settings": {"hybrid": "PBE0"}, "run_in": "PBE0", "as_run": ["The DFT code calculated the crystal as relaxed in r²SCAN, with no atom moved, in PBE0, which has 25% exact exchange at every range, with the rest of exchange and correlation from PBE."], "in_general": "Bands and any moments are made self-consistent in the hybrid from the ground state's magnetic order, with atoms held and without spin–orbit coupling. The less a crystal screens, the more exact exchange it needs. In our tests against 125 nonmagnetic solids' measured gaps, HSE06 was mostly nearer where PBE0 gave under 5 eV, which averaged 0.5 too wide. PBE0 was nearer above. Beyond 6.5 eV both fell short. The DFT code gives the levels and the moments, and our own scripts find the band edges among them."}, "notes": ["The DFT code calculated the crystal as relaxed in r²SCAN, with no atom moved, in PBE0, which has 25% exact exchange at every range, with the rest of exchange and correlation from PBE."], "structure": {"cell": {"a": 5.721, "c": 10.195}, "sites": [["Mg", "4a", 0, 0, 0], ["Si", "4b", 0, 0, 0.5], ["P", "8d", 0.2927, 0.25, 0.125]], "relaxed_in": "r²SCAN", "starting_structure": "a calculated one from the Open Quantum Materials Database"}, "values": {"band_gap_by_PBE0_in_eV": 2.67}, "notes_on_the_results": {"notes": ["Band gap (PBE0): 2.67 eV, direct, at Γ. r²SCAN's own gap is 1.62 eV, and direct."]}, "run_times": {"this_calculation": ["PBE0 single point with band energies (8 atoms, 75 k-points, bands at 3 k-points): 49 s on 16 vCPUs (AMD EPYC)."]}}